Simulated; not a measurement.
{"formula": "LiZnPO4", "space_group": "Pna2_1", "property": "elastic stiffness", "method": {"name": "r²SCAN, from the stresses under strains of about 1% with the atoms relaxed, at 0 K", "program": "dft", "known_error": "In our tests of r²SCAN on semiconductors and insulators without moments, the bulk modulus was typically 6% from the measured one (167 crystals), and the shear modulus 4%, mostly too high (57)."}, "notes": ["The constants are the independent ones, in Voigt's notation, with x along a and y in the plane of a and b.", "The first three moduli are a polycrystal's, as Hill's means of Reuss's and Voigt's bounds, and they give the sound speeds and the Debye temperature. The hydrostatic bulk modulus is a single crystal's, in the limit of zero pressure. The minimum conductivity is Cahill's estimate of what vibrations alone would carry in the same solid fully disordered, at high temperature, and isn't the crystal's.", "An elastically stable crystal can still have unstable vibrations.", "The remaining notes are on the crystal's structure and ground state.", "The gap in r²SCAN is typically 20 to 30% too narrow, by our tests."], "values": {"bulk_modulus_GPa": 58.5, "shear_modulus_GPa": 31.2, "young_modulus_GPa": 79.6, "poisson_ratio": 0.27, "elastically_stable": true, "elastic_constants_GPa": {"C11": 99.9, "C12": 33.9, "C13": 45.5, "C22": 104, "C23": 36.9, "C33": 90.2, "C44": 38.4, "C55": 38.5, "C66": 23.9}, "density_g_per_cm3": 3.37, "hydrostatic_bulk_modulus_GPa": 58.5, "bulk_modulus_bounds_GPa": [58.5, 58.5], "shear_modulus_bounds_GPa": [30.5, 32.0], "universal_anisotropy_index": 0.24, "bulk_over_shear_modulus": 1.87, "young_moduli_along_x_y_z_GPa": [74.3, 85.4, 64.5], "linear_compressibilities_along_x_y_z_per_TPa": [5.29, 5.77, 6.06], "longitudinal_sound_speed_km_per_s": 5.45, "transverse_sound_speed_km_per_s": 3.05, "mean_sound_speed_km_per_s": 3.39, "debye_temperature_K": 444, "minimum_lattice_thermal_conductivity_W_per_m_K": 1.2}, "structure": {"cell": {"a": 10.007, "b": 4.96, "c": 6.652}, "sites": [["Li", "4a", 0.1546, 0.1848, 0], ["Zn", "4a", 0.1551, 0.1851, 0.5004], ["P", "4a", 0.0935, 0.6833, 0.7502], ["O", "4a", 0.0559, 0.2433, 0.2519], ["O", "4a", 0.1143, 0.3749, 0.7492], ["O", "4a", 0.1594, 0.7988, 0.5588], ["O", "4a", 0.1603, 0.8003, 0.94]], "relaxed_in": "r²SCAN", "starting_structure": "a calculated one from the Materials Project"}, "ground_state": {"method": "r²SCAN", "program": "dft", "energy_above_hull_meV_per_atom": 0, "magnetic_order": "none"}, "run_times": {"this_property": ["r²SCAN relaxation in a fixed cell for the elastic constants, 7 runs (28 atoms, 48 k-points): from 6 s (1 step) to 27 s (6 steps) on 16 vCPUs (AMD EPYC), summing to 2.2 min."]}}